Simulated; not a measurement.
{"formula": "Cu3As", "space_group": "Pmmn", "property": "orbital make-up of the electronic states", "method": {"name": "r²SCAN, with Löwdin's projections of the states", "program": "our DFT code", "known_error": "In our tests on 61 crystals, our DFT code and VASP agreed within 0.05 eV on a centre and 1 point on a share nine times in ten, but another choice of orbitals often changes a share by 10 to 60% of itself, and typically moves a centre by 0.1 eV, or by 0.3 for an early metal's d and 0.7 for a metal's p."}, "notes": ["Our DFT code projects the states on free atoms' orbitals, made orthogonal by Löwdin's method, and our own script averages over energy, so counts and shares are approximate.", "A shell's centre is the mean energy of the middle 80% of its filled states, over all its element's atoms, and its marks are the means around their 10% and 90% points. Its count includes its share of the bonds, so a formally empty shell has one too.", "Energies are from the Fermi level, and states are counted down to −12 eV, or −17 for As 4s and As 4p. A shell may have gaps between its marks, so its centre is a mean and needn't be a level. Weight in a distant band can pull a mark far out, and the centre too.", "Densities of states are of both spins, and are converged to about 5%, except beside narrow peaks and in dips. Those at the Fermi level are averaged over about 0.1 eV, so beside a steep edge they take in its tail.", "The rest of the states lies in shells that aren't named, such as most elements' outer s, or in no orbital, as between the atoms. Most metals' empty p shells aren't projected on, so their neighbours' counts and shares take in part of that weight."], "caution": "The crystal's structure or ground state is in some doubt; see the notes after the results.", "structure": {"origin_choice": 2, "cell": {"a": 4.236, "b": 5.218, "c": 4.642}, "sites": [["Cu", "2a", 0.25, 0.25, 0.1648], ["Cu", "4e", 0.25, 0.0021, 0.6517], ["As", "2b", 0.25, 0.75, 0.1736]], "relaxed_in": "r²SCAN", "starting_structure": "a calculated one from the Alexandria database"}, "values": {"filled_shells": {"Cu 3d": {"electrons_per_atom": 9.7, "centre_eV": -3.4, "lower_mark_eV": -4.9, "upper_mark_eV": -2.2}, "As 4s": {"electrons_per_atom": 1.8, "centre_eV": -11.78, "lower_mark_eV": -13.5, "upper_mark_eV": -3.4}, "As 4p": {"electrons_per_atom": 4.1, "centre_eV": -4.75, "lower_mark_eV": -7.6, "upper_mark_eV": -0.9}}, "states_at_the_fermi_level_per_eV_per_atom": 0.19, "mean_states_per_eV_per_atom_in_ranges_from_the_fermi_level": {"−1.5 to 0 eV": 0.33, "−0.3 to 0 eV": 0.18, "0 to 0.3 eV": 0.17, "0 to 1.5 eV": 0.27}, "shares_at_the_fermi_level_percent": {"As 4p": 40, "Cu 3d": 28, "As 4s": 6, "the rest": 27}, "states_at_the_fermi_level_per_eV_per_atom_of_its_element": {"Cu 3d": 0.07, "As 4s": 0.043, "As 4p": 0.3}}, "ground_state": {"method": "r²SCAN", "program": "our DFT code", "energy_above_hull_meV_per_atom": 61, "magnetic_order": "none"}, "notes_on_the_results": {"notes": ["Within 1.5 eV of the Fermi level the density of states, per eV and atom and averaged over about 0.1 eV, is highest (0.55) at the lower end of that range. Within 1.5 eV of the Fermi level it is lowest (0.16) at +0.20 eV.", "The remaining notes are on the crystal's structure and ground state.", "Another structure of this formula, a measured one (COD 9008266) in space group I-43d, lies 54 meV per atom below the crystal."]}, "run_times": {"this_property": ["Our DFT code, r²SCAN single point with density of states (8 atoms, 504 k-points, 2,912-point k-mesh for the density of states): 14 s on 16 vCPUs (AMD EPYC)."]}}